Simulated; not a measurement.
{"property": "hyperfine couplings of a paramagnetic defect, as ESR and ENDOR would see them", "host": "diamond", "formula": "C", "defect": "Si on a site of C next to a vacancy of C", "symbol": "Si_C–v_C", "charge": 0, "spin_S": "1", "method": "Every coupling is calculated by DFT, and not measured, in the plane-wave PAW program VASP 6.6.1 (a patched build), with the tensors as in Szász, Hornos, Marsman and Gali (Phys. Rev. B 88, 075202). Each is under its method's name: the screened hybrid HSE06; DD-PBE0, an unscreened hybrid with a share of 1/ε∞ = 0.173 of exact exchange (with ε∞ from r²SCAN in our DFT code); the meta-GGA r²SCAN; or the GGA PBEsol. With less exact exchange a trapped carrier tends to spread further. The cell has 216 sites, on r²SCAN's lattice from our DFT code, with the Γ point alone, a cutoff of 400 eV and the PAW files C and Si_GW. The starting structure and the spin came from an earlier search over sites, shapes and spins, in r²SCAN and HSE06 in our DFT code. HSE06 relaxed it at that spin, aiming at forces under 0.05 eV/Å. Each method was then made self-consistent at that one structure and spin, from HSE06's orbitals. The contact term includes VASP's perturbative term for the core's polarisation at C, which VASP finds with a GGA's potential in every method. It leaves out the frozen core's polarisation at Si. The calculation is scalar-relativistic, with no spin–orbit coupling, and so has no g shift and no orbital term. It has no vibrations either. Nuclear spins, moments and abundances are from EasySpin's table, after Stone (IAEA INDC(NDS)-0658 and 0650).", "lab_check": "For nuclei other than transition-metal guests' own, the method passed its check against 73 measured couplings of 45 centres: HSE06's median error in a coupling's size was 7%, with 65 within 30%. DD-PBE0's was 7%, r²SCAN's 10% and PBEsol's 19%. HSE06's median error in 16 measured quadrupole couplings' sizes was 8%, and 58 of 71 centres had the point group of their source's model. Signs weren't checked, and many of the measured values were read from abstracts or from others' tables. Another 8 measured centres have no finished calculation. This centre was among the measured ones, and HSE06's error in size was +22% for the coupling of Si that it puts at 96.6 MHz, -4% for the coupling of C that it puts at 63.5 MHz and -5% for the D that it puts at 949 MHz.", "known_error": "In tests in HSE06 on a few centres, the largest coupling of the atom with the most spin changed by up to 7% in a cell twice as large (5 centres, in SiC, AlN, Si₃N₄ and HfO₂), by up to 3% with a higher cutoff and finer grids (9 centres), and by under 1% when relaxed further (10). In the first two of those tests, weaker couplings changed by up to 11% and 6%. All of those were at the Γ point. For five more centres in smaller cells of InGaZnO₄, In₂O₃ and ZnO, three of them at a mean-value point, the higher cutoff and finer grids changed none by over 4%. In narrower gaps the spin reaches further, and the errors are larger: for Se⁺ in Si, in PBEsol, 512 sites on a mesh changed the nearest Si's coupling by about 20%, and a weaker one by over a factor of two. Each PAW file was tested on a few small radicals or free ions, against all-electron X2C in PySCF in the same functional, with the coupling's operator by our own code. Each isotope below has VASP's error in a for the worst test with s-like spin, and for the worst with pure p or d spin, whose a comes from polarisation alone, where there was such a test. Those errors are percentages of the all-electron HSE06 value, and a positive one lies on the side away from zero. With p or d spin, much of r²SCAN's and PBEsol's difference from HSE06 in a is this error in the core's treatment, so b and the atoms' spins compare the functionals more fairly. The field gradients weren't tested in that way. Quadrupole couplings of B, Zn, Ga, Ge and In may be somewhat off. Searching 61 defects again, with three times the random moves, found a lower state at 7 of their 183 stable charges (4%).", "definitions": "Couplings are for H = S·A·I, with the state's whole spin S, and include the sign of the isotope's magnetic moment. The isotropic part a is the contact term. The axial part b is half of the dipolar principal value of largest size, so an axial tensor has a + 2b along its axis and a − b across it. At g = 2, 28.0 MHz splits a line by 1 mT. Vzz is the electric field gradient's principal value of largest size, and η is |Vxx − Vyy|/|Vzz|. In the methods other than HSE06, b and Vzz are from the principal values whose axes lie nearest to HSE06's. An atom's spin is the net spin, in electrons, of all the space that is nearer to it than to any other atom, so a vacancy's is shared among its neighbours. The parts by angular momentum are those within its PAW sphere, which misses much of a diffuse orbital and can take in some of a neighbour's. Places are in Å from the defect's middle. They and the axes are in the Cartesian frame of the primitive cell below. A small v is a vacancy.", "structure_in_HSE06": {"in_words": "One Si lies about midway between a 4-fold site of C and a 4-fold site of C, both empty, with 6 C at 1.98 to 1.99 Å.", "atoms_as_element_x_y_z_spin": ["Si 0.00 0.00 0.00 0.03", "C 1.35 0.56 1.35 0.21", "C 1.35 -1.35 -0.56 0.21", "C -0.56 -1.35 1.35 0.21", "C 0.55 1.35 -1.35 0.21", "C -1.35 1.35 0.55 0.21", "C -1.35 -0.55 -1.35 0.21"]}, "spin_on_all_atoms_by_element": {"HSE06": {"C": 1.97, "Si": 0.03}, "DD-PBE0": {"C": 1.96, "Si": 0.04}, "r²SCAN": {"C": 1.98, "Si": 0.02}, "PBEsol": {"C": 1.94, "Si": 0.06}}, "isotopes": {"²⁹Si": {"I": "1/2", "γ/2π_MHz/T": -8.465, "natural_abundance_percent": 4.6832, "tests_on_radicals": {"with s-like spin": {"all_electron_a_in_HSE06_MHz": -416, "VASP's_error_percent": {"HSE06": 1, "r²SCAN": -5, "PBEsol": 2}}, "with pure p spin": {"all_electron_a_in_HSE06_MHz": -145, "VASP's_error_percent": {"HSE06": 3, "r²SCAN": -15, "PBEsol": 8}}, "VASP's_error_in_b_in_HSE06_percent": -1}}, "¹³C": {"I": "1/2", "γ/2π_MHz/T": 10.708, "natural_abundance_percent": 1.07, "tests_on_radicals": {"with s-like spin": {"all_electron_a_in_HSE06_MHz": 288, "VASP's_error_percent": {"HSE06": 1, "r²SCAN": 9, "PBEsol": 5}}, "with pure p spin": {"all_electron_a_in_HSE06_MHz": 83.2, "VASP's_error_percent": {"HSE06": 5, "r²SCAN": 40, "PBEsol": 19}}, "VASP's_error_in_b_in_HSE06_percent": 3}}}, "about_the_shells": "No symmetry was imposed on the runs. The approximate point group has those of the crystal's operations that keep the nearby atoms within 0.07 Å (0.2 Å in a flexible network, if its bonds match), and the main spins and their couplings within 15%, in HSE06 or on a mesh if one was run. Spins and tensors are averaged over it, since the supercell and its k-point often have less symmetry than the defect. Where they split like nuclei by more than that, the group found is too low. A shell is the nuclei of one element that lie about as far from the defect's middle and whose principal values match within about 5% of the largest, by symmetry or by chance. Its values are their mean, and its place, neighbours and axis are those of one of them. Only the defect's own atoms, those with the most spin and the most strongly coupled are given, and none that lies nearly as close to the defect's image in the next cell. The values are for one frozen structure, whose spin can be gathered on fewer atoms than ESR finds. A real centre that hops or tunnels between like distortions shows their average, and one on another of the host's sites may differ.", "approximate_point_group": "D3d", "shells": [{"nucleus": "²⁹Si", "count": 1, "role": "the defect's own", "place_Å": "0.00 0.00 0.00", "from_the_nearest_atom_with_the_most_spin_Å": 1.98, "neighbours": "6 C at 1.98 to 1.99 Å", "spin_on_each_atom": {"HSE06": 0.027, "DD-PBE0": 0.037, "r²SCAN": 0.022, "PBEsol": 0.065}, "spin_in_its_sphere_in_HSE06": {"s": -0.021, "p": -0.048, "d": 0.095}, "isotropic_a_MHz": {"HSE06": 94.9, "DD-PBE0": 79.6, "r²SCAN": 75.2, "PBEsol": 37.1}, "axial_b_MHz": {"HSE06": -1.67, "DD-PBE0": -1.46, "r²SCAN": -1.19, "PBEsol": -0.88}, "principal_values_in_HSE06_MHz": [96.6, 96.6, 91.6], "axis_of_b_in_HSE06": "0.58 -0.58 0.58"}, {"nucleus": "¹³C", "count": 6, "role": "the one with the most spin in HSE06", "place_Å": "-1.35 -0.55 -1.35", "neighbours": "3 C at 1.52 to 1.54 Å and 1 Si at 1.99 Å", "spin_on_each_atom": {"HSE06": 0.211, "DD-PBE0": 0.203, "r²SCAN": 0.191, "PBEsol": 0.175}, "spin_in_its_sphere_in_HSE06": {"s": 0.015, "p": 0.134}, "isotropic_a_MHz": {"HSE06": 39.0, "DD-PBE0": 36.0, "r²SCAN": 38.6, "PBEsol": 28.4}, "core's_part_of_a_in_HSE06_MHz": -13.8, "axial_b_MHz": {"HSE06": 12.2, "DD-PBE0": 11.7, "r²SCAN": 11.2, "PBEsol": 9.92}, "principal_values_in_HSE06_MHz": [63.5, 26.8, 26.7], "axis_of_b_in_HSE06": "0.57 0.60 0.57"}, {"nucleus": "¹³C", "count": 12, "place_Å": "-3.14 -2.25 -1.34", "from_the_nearest_atom_with_the_most_spin_Å": 2.46, "neighbours": "4 C at 1.53 to 1.55 Å", "spin_on_each_atom": {"HSE06": 0.018, "DD-PBE0": 0.018, "r²SCAN": 0.019, "PBEsol": 0.018}, "spin_in_its_sphere_in_HSE06": {"s": 0.002, "p": 0.013}, "isotropic_a_MHz": {"HSE06": 4.04, "DD-PBE0": 3.8, "r²SCAN": 4.5, "PBEsol": 3.17}, "core's_part_of_a_in_HSE06_MHz": -1.41, "axial_b_MHz": {"HSE06": 1.39, "DD-PBE0": 1.38, "r²SCAN": 1.44, "PBEsol": 1.3}, "principal_values_in_HSE06_MHz": [6.82, 2.7, 2.59], "axis_of_b_in_HSE06": "0.62 0.62 0.48"}, {"nucleus": "¹³C", "count": 6, "place_Å": "3.11 -3.11 -0.46", "from_the_nearest_atom_with_the_most_spin_Å": 2.49, "neighbours": "4 C at 1.54 to 1.56 Å", "spin_on_each_atom": {"HSE06": 0.015, "DD-PBE0": 0.015, "r²SCAN": 0.015, "PBEsol": 0.014}, "spin_in_its_sphere_in_HSE06": {"s": 0.001, "p": 0.011}, "isotropic_a_MHz": {"HSE06": 3.69, "DD-PBE0": 3.48, "r²SCAN": 4.17, "PBEsol": 2.93}, "core's_part_of_a_in_HSE06_MHz": -1.12, "axial_b_MHz": {"HSE06": 1.11, "DD-PBE0": 1.09, "r²SCAN": 1.14, "PBEsol": 1.03}, "principal_values_in_HSE06_MHz": [5.9, 2.6, 2.57], "axis_of_b_in_HSE06": "0.61 -0.61 -0.50"}, {"nucleus": "¹³C", "count": 6, "place_Å": "-2.20 0.42 -2.19", "from_the_nearest_atom_with_the_most_spin_Å": 1.54, "neighbours": "4 C at 1.54 to 1.56 Å", "spin_on_each_atom": {"HSE06": -0.001, "DD-PBE0": 0.0, "r²SCAN": 0.0, "PBEsol": 0.003}, "spin_in_its_sphere_in_HSE06": {"s": -0.001, "p": -0.002}, "isotropic_a_MHz": {"HSE06": -4.01, "DD-PBE0": -3.62, "r²SCAN": -3.76, "PBEsol": -2.7}, "core's_part_of_a_in_HSE06_MHz": 0.14, "axial_b_MHz": {"HSE06": 0.47, "DD-PBE0": 0.47, "r²SCAN": 0.46, "PBEsol": 0.47}, "principal_values_in_HSE06_MHz": [-4.52, -4.43, -3.07], "axis_of_b_in_HSE06": "0.66 0.34 0.66"}, {"nucleus": "¹³C", "count": 12, "place_Å": "0.45 1.38 2.25", "from_the_nearest_atom_with_the_most_spin_Å": 1.52, "neighbours": "4 C at 1.52 to 1.55 Å", "spin_on_each_atom": {"HSE06": 0.009, "DD-PBE0": 0.01, "r²SCAN": 0.01, "PBEsol": 0.013}, "spin_in_its_sphere_in_HSE06": {"s": -0.001, "p": 0.006}, "isotropic_a_MHz": {"HSE06": -2.64, "DD-PBE0": -2.25, "r²SCAN": -2.1, "PBEsol": -1.3}, "core's_part_of_a_in_HSE06_MHz": -0.72, "axial_b_MHz": {"HSE06": 1.02, "DD-PBE0": 1.02, "r²SCAN": 1.05, "PBEsol": 0.98}, "principal_values_in_HSE06_MHz": [-4.02, -3.29, -0.6], "axis_of_b_in_HSE06": "-0.08 0.79 0.61"}], "zero_field_splitting": {"about": "It's for H = D(Sz² − S(S+1)/3) + E(Sx² − Sy²), and has only the electrons' magnetic dipole interaction, in one spin-polarised determinant. That leaves out spin–orbit coupling, which matters beside heavier atoms, or where two spins share one atom or a diatomic. It isn't corrected for spin contamination, which can change it by tens of per cent. A D or an E under about 150 MHz can be wholly the supercell's, and where E is near D/3, D's sign means little. Unless symmetry makes it zero, a small E beside a large D is rough, and is given only as a bound. It missed its check against 8 measured centres in diamond, SiC and h-BN: HSE06's median error in D's size was 42%, with 6 too large, and PBEsol's was 23%.", "D_MHz": {"HSE06": 949, "DD-PBE0": 855, "r²SCAN": 807, "PBEsol": 646}, "size_of_E_MHz": {"HSE06": 0, "DD-PBE0": 0, "r²SCAN": 0, "PBEsol": 0}, "axis_in_HSE06": "0.58 -0.58 0.58"}, "agreement_between_methods": {"about": "Each is against HSE06. The overlap is 1 − Σ|s − s′|/Σ(|s| + |s′|) over all atoms, and is 1 where their spins are the same. The counts and the mean are over the shells above that have a principal value of 5 MHz or more in HSE06, and the mean is of the changes' sizes, in the principal value whose axis lies nearest to that of HSE06's largest.", "DD-PBE0": {"overlap_of_the_atoms'_spins": 0.97, "shells_with_the_same_sign_of_a": "4 of 4", "same_strongest_shell": true, "mean_change_in_the_largest_principal_value_percent": 8}, "r²SCAN": {"overlap_of_the_atoms'_spins": 0.94, "shells_with_the_same_sign_of_a": "4 of 4", "same_strongest_shell": true, "mean_change_in_the_largest_principal_value_percent": 11}, "PBEsol": {"overlap_of_the_atoms'_spins": 0.89, "shells_with_the_same_sign_of_a": "4 of 4", "same_strongest_shell": false, "mean_change_in_the_largest_principal_value_percent": 29}}, "host_crystal": {"space_group": "Fd-3m", "primitive_cell_Å": ["0.0000 1.7799 -1.7799", "-1.7799 -1.7799 0.0000", "0.0000 1.7799 1.7799"], "supercell_matrix": [[-3, 0, 3], [-3, 0, -3], [-3, -6, -3]], "nearest_image_Å": 10.7}, "run_times": ["a rough start in PBEsol or PBEsol+U, an HSE06 relaxation, and the couplings in HSE06 and then in the three other methods, in VASP (215 atoms): 2,239 s on 16 vCPUs (Intel Xeon)."]}